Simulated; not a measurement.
{"formula": "BaIr2BP", "space_group": "I4mm", "property": "band gap", "method": {"name": "HSE06, without phonons or spin–orbit coupling, but for the values that name the coupling", "program": "dft", "known_error": "In our tests HSE06 closed several narrow gaps, of up to 0.3 eV, and an optical one of 0.75 eV. A zero can also be false where the real crystal has a lower symmetry."}, "structure": {"cell": {"a": 3.941, "c": 12.062}, "sites": [["Ba", "2a", 0, 0, 0], ["Ir", "4b", 0, 0.5, 0.2475], ["B", "2a", 0, 0, 0.6781], ["P", "2a", 0, 0, 0.3515]], "relaxed_in": "r²SCAN", "starting_structure": "a calculated one from the Open Quantum Materials Database"}, "values": {"band_gap_eV": 0.0, "band_gap_with_spin_orbit_eV": 0.0}, "ground_state": {"method": "r²SCAN", "program": "dft", "energy_above_hull_meV_per_atom": 0, "band_gap_eV": 0.0, "band_gap_with_spin_orbit_eV": 0.0, "magnetic_order": "none"}, "notes_on_the_results": {"notes": ["When HSE06 is made self-consistent with spin–orbit coupling, there is still no gap."]}, "run_times": {"this_property": ["HSE06 single point with band energies (5 atoms, 147 k-points, bands at 3 k-points): 49 s on 16 vCPUs (AMD EPYC).", "r²SCAN+SOC single point with band energies (5 atoms, 288 k-points, with a search for the band edges over many further k-points): 18 s on 16 vCPUs (AMD EPYC).", "HSE06+SOC single point with band energies (5 atoms, 147 k-points, bands at 4 k-points): 3.0 min on 16 vCPUs (AMD EPYC).", "Together these used 66 vCPU-minutes."]}}